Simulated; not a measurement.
{"film": "amorphous InGaZnO₄ of low density (5.53 g/cm³)", "defect": "a proton", "series": "Protons in whole cells of amorphous In–Ga–Zn oxides, from film to film", "method": "Plane-wave PAW DFT in our DFT code, at the one k-point (¼, ¼, ¼) and at the film's own fixed lattice. r²SCAN found the structures, with the middle of a smooth cutoff at 330 eV in the searches and then at 540 eV. HSE06, DD-PBE0 and HISS are single points at those structures, at 510 eV. DD-PBE0 has 1/ε∞ = 0.292 of exact exchange, by the film's calculated ε∞, and HISS is a double range-separated hybrid. An even number of electrons was relaxed without spin, and then tested for a lower magnetic state in r²SCAN, but not in the hybrids. \"HSE06, relaxed\" has each structure converged again in HSE06. The search alone was at the k-point (½, ½, ½). A site is named by the metals about its O in the perfect film. The proton was relaxed from three starts on every O, and from more on the lower ones, with no anneal of the film. The hydride was relaxed in holes throughout the cell, and again about the lowest. A minimum or a hop wasn't kept if its atoms that move over 0.5 Å are 20 or more, and form a chain across the cell, and so join their own images. A glass can relax for good when it's disturbed. So at low or limiting minima the defect was undone and the film relaxed, and any gain of over 0.05 eV was added back there, and at each minimum that is nearer to that film than to the first. That test can miss a gain, so a low site may still owe some of its depth to one. It can also find a gain that a form hadn't taken, which puts that form too high. At −1, H was also searched throughout the cell as a hydroxyl beside two electrons that metals trap, mostly by drawing two metals together as the O between them made way. That search was at (¼, ¼, ¼), and passed over any form whose undoing left the glass itself lower. Each such form has its own correction for images. It had no hops, so how fast it arises is unknown. The table's energies are r²SCAN single points at 540 eV on the search's structures. An O's lowest minimum may also be one that the search for hops came upon, and the low sites were searched hardest. The cell's lowest were relaxed again at 540 eV. A linear fit of ours, of the hybrids' energies to interatomic distances, then picked any further minima of charge +1 that a hybrid might put under the lowest, and up to three of those were converged too. One was passed over if it lay in another relaxed film, or if its own or a neighbour's undoing showed a gain in r²SCAN, or by that fit one of over half its depth in a hybrid. No value is the fit's. A formation energy has the Fermi level at the same method's conduction edge, with the atoms at rest, counts O from ½O₂ and H from ½H₂, and has Kumagai and Oba's correction for a charge's images, as the mean over the cell's converged structures at that charge. The level is the Fermi level at which the lowest forms that were found at the two charges tie, wherever they lie in the cell. It's counted from that edge, so one in the gap is negative. Lengths, charges and harmonic wavenumbers are r²SCAN's. In, Ga and Zn count as bonded to O within 2.65, 2.35 and 2.5 Å, and to H within 2.45, 2.2 and 2.25. A bond to O is broken or made if it passes that by 0.15 Å on both sides.", "film's_making": "The film is modelled by 8 cubic, periodic and stoichiometric cells of 168 atoms, with no surface and no hydrogen of their own. A learned potential cooled each from a melt, at 10 K/ps from 1,900 to 700 K, in a swollen box that it then released, which left it less dense, with wider voids. r²SCAN relaxed the cells to zero pressure, though a cube keeps a shear stress of about 1 GPa, and aged them: it put a vacancy (neutral, and +2) or a proton at each O, or a hydride beside each metal atom, relaxed, undid that and relaxed again, and kept any form that was over 0.04 eV lower with no O–O or metal–metal bond. A wider search can still find lower ones. A sputtered or ALD film isn't made so, and its structure may differ.", "known_errors": "In six cells of different compositions, r²SCAN's search for the proton went on with more starts at every O and about 70% more hops, which lowered the lowest site in one, by 0.06 eV. An anneal by a learned potential, of 32 ps at up to 900 K, then led to a deeper site in two, by 0.12 and 0.18 eV (9 and 15% of the long-range barrier), or in all six, by up to 0.5, if changes that span the cell count. None of those cells was of lowered density. Some of a site's depth in a hybrid may be a gain of the film's that r²SCAN lacks. The remaining tests were of defects at single sites in such films. Forms in five compositions were relaxed again in cells eight times as large, in r²SCAN at the lower cutoff and with no new search. Some bare vacancies then gave their electrons to the band, and fell by 0.4 to 1.5 eV (30% of r²SCAN's gap or more), so the small cell can hold forms that a film wouldn't. They were all three neutral ones whose filled level lay within 0.3 eV of the conduction edge, three of 13 from there to 0.7, and seven of nine at +1 within 0.6, but none of 13 deeper forms. With electrons kept at the defect, 39 levels moved by 0.05 eV (root mean square; 4% of that gap), and 81 formation energies by 0.06, but 20 others, in which more than five atoms move over 0.5 Å, by 0.18 (15%). At the same structures, 16 r²SCAN levels differed in VASP by 0.04 eV, and 40 formation energies by 0.07 (root mean squares; 3 and 5% of the gap). From each method's conduction edge, 29 levels lay on average 0.57 eV higher in r²SCAN than in the RPA with G₀W₀'s edge, and 0.40 higher in HSE06 (19 and 14% of G₀W₀'s gap). DD-PBE0's and HISS's differed from the RPA's by 2 and 5% of it (root mean squares), though their gaps are 17% wider. Those tests were made before the hydroxyl was searched at −1. With about twice the starts its energy stayed within 0.05 eV at 17 of 24 sites, fell at six, by up to 0.3 eV (about 25% of r²SCAN's gap), and rose at one, by 0.4. A site then also starts from the whole cell's other minima, which lowered about one in eight, by a median of 0.3 eV and up to 1.2. Others may be missed by as much. In cells eight times as large, 20 forms with two electrons trapped beside one H were relaxed again too. Five of the nine whose filled level lay over r²SCAN's conduction edge or within 0.3 eV of it gave them to the band, but none of 11 deeper ones. With their electrons kept, their levels moved by 0.05 eV (root mean square; 3% of r²SCAN's gap). With the hydroxyl, 13 r²SCAN levels differed in VASP by 0.02 eV (2% of the gap), and 11 lay on average 0.57 eV over the RPA's, HSE06's 0.36 over, DD-PBE0's 0.04 under and HISS's 0.06 over (19, 12, 1 and 2% of G₀W₀'s gap). The correction for images puts its whole charge at the H, which by a model of two point charges lowers its level by about 0.02 eV.", "lab_check": "We found no measured thermodynamic level or formation energy of this defect in an amorphous film, so those and their trends with composition are unchecked. r²SCAN and HSE06 make H a shallow donor in crystalline ZnO, In₂O₃ and β-Ga₂O₃, as H or muonium is observed to be, while DD-PBE0 and HISS put its (+1/−1) level 0.3 eV under β-Ga₂O₃'s conduction edge. In dense amorphous InGaZnO₄ each method makes the lowest H⁺ stabler than the lowest H⁻ up to the conduction edge, in all eight cells, and in HSE06 no neutral atom was stable at any of 58 sites, as measured carriers and muons imply. A hydroxyl beside two trapped electrons, which was searched after that check, is stabler than the cell's lowest H⁺ at the edge in one of them in DD-PBE0 and HISS, and in none in r²SCAN or HSE06. With no bar set, H⁻'s filled level there (at the 50 or so sites where it stood out from the valence band) was on average 27% shallower in HSE06 than a measured state that grows with H but may be OH's, and 3 to 6% deeper in HISS and DD-PBE0. Five of hydrogen's harmonic wavenumbers in crystalline ZnO and In₂O₃ were 5.3% from measured ones in r²SCAN (root mean square, with the stretches' anharmonicity taken out), which just misses our bar of 5%. HSE06's gap of amorphous InGaZnO₄ is 21% under measured ones, and DD-PBE0's and HISS's are 8 to 9% over.", "cell": {"name": "cell 6", "atoms": "In24 Ga24 Zn24 O96", "side_Å": 13.27, "film's_density_g/cm³": 5.53, "defects_per_cm³": "4e+20"}, "table_in_r²SCAN": {"columns": "the O and its metals; and at its lowest minimum, H's distances to that O and to the next in Å, the furthest move of an atom of the film in Å, and the energy. Energies are in eV, over the table's lowest.", "rows": ["72 Ga2Zn2 0.967 2.69 1.2 0.95", "73 InGaZn2 1.000 1.85 1.4 1.12", "74 InGa2 1.031 1.61 0.5 1.13", "75 In2GaZn 1.040 1.58 1.1 0.77", "76 In3Zn 1.016 1.58 0.6 0.79", "77 InGa2 1.026 1.52 0.8 0.94", "78 In2Ga2 0.982 2.05 0.8 1.27", "79 In2GaZn 0.998 1.69 1.4 0.50", "80 GaZn2 1.063 1.44 0.5 0.44", "81 InGa2 1.000 1.68 0.7 0.72", "82 GaZn2 0.977 2.09 0.4 0.45", "83 In2Zn2 0.970 2.76 1.1 0.94", "84 InGaZn 0.975 2.05 1.6 0.61", "85 In3Zn 0.975 2.16 0.7 0.83", "86 InGa2 0.988 1.68 0.6 0.45", "87 In2Ga 0.979 2.09 0.7 0.76", "88 InGa2 1.004 1.70 1.0 1.02", "89 InGa 0.968 2.28 0.6 0.03", "90 InGa2 0.968 2.43 0.9 0.20", "91 InGa2 1.000 1.74 0.9 0.82", "92 In4 1.017 1.52 0.8 1.41", "93 Ga3 0.982 2.13 0.4 1.46", "94 InGaZn2 1.012 1.69 0.8 0.57", "95 In2Ga 0.983 1.94 0.4 1.34", "96 InGa2 0.983 1.95 1.0 0.83", "97 InGaZn 0.966 2.52 0.4 0.36", "98 In2Ga 0.967 2.51 2.3 0.04", "99 Ga2Zn 0.976 2.40 0.3 1.50", "100 InGa2 0.975 2.57 0.2 1.18", "101 In3Zn 0.981 1.98 1.4 0.98", "102 InZn2 1.013 1.61 1.6 0.16", "103 In2GaZn 0.988 1.74 0.4 0.38", "104 In3Zn 0.978 1.84 0.5 0.96", "105 InGaZn2 0.975 2.56 0.7 0.88", "106 In2Ga 0.970 2.68 0.3 1.01", "107 In2Zn 0.971 2.39 0.5 0.42", "108 InGaZn 0.990 1.89 0.3 0.71", "109 InGaZn2 0.980 1.97 0.6 1.11", "110 In2Zn2 0.978 2.17 0.5 0.73", "111 InGaZn 0.974 2.15 0.4 0.58", "112 InGaZn2 0.984 1.87 0.8 1.17", "113 In2Zn2 0.978 2.33 1.3 0.78", "114 In2Ga 1.011 1.71 1.0 0.61", "115 InGa2 0.982 2.08 0.8 0.93", "116 In2Ga 0.975 2.42 0.3 0.83", "117 In2Zn 0.968 2.90 1.6 0.47", "118 In2Zn2 0.987 1.77 2.0 0.38", "119 Ga2Zn 0.984 1.86 1.3 0.96", "120 Zn4 0.973 2.07 1.0 0.83", "121 InGaZn 1.008 1.64 1.8 0.81", "122 In2Zn2 0.986 1.83 1.5 0.49", "123 InGa2 1.011 1.61 0.8 0.91", "124 In2Zn2 0.975 2.35 1.1 0.81", "125 GaZn2 0.970 2.43 0.3 0.59", "126 InGa2Zn 1.002 1.65 0.6 1.50", "127 InGaZn2 0.971 2.29 1.2 1.10", "128 InGaZn 0.972 2.47 0.4 0.71", "129 In2Zn 0.970 2.66 1.8 0.58", "130 InGaZn 0.975 2.43 1.4 0.89", "131 In2Zn 0.973 1.94 0.6 0.85", "132 GaZn3 0.975 2.39 2.0 0.42", "133 InGaZn2 1.041 1.49 1.2 0.61", "134 InGaZn 1.024 1.63 0.4 0.97", "135 In2Ga 1.000 1.58 1.1 0.45", "136 InGaZn2 0.989 1.82 0.3 1.38", "137 Ga2Zn 0.975 2.05 0.7 0.00", "138 In2Zn 0.974 2.66 0.4 0.88", "139 In2GaZn 0.978 2.21 0.7 1.20", "140 GaZn2 0.971 2.49 0.5 0.61", "141 InZn3 0.982 1.93 0.7 0.97", "142 In2Ga 0.968 2.46 1.6 0.36", "143 InGaZn 0.998 1.74 0.6 0.62", "144 In2Ga 0.984 2.01 0.4 0.80", "145 In4 0.971 2.58 0.6 1.03", "146 InGaZn2 0.984 1.99 0.6 1.33", "147 In2GaZn 1.032 1.51 0.6 0.82", "148 Ga2Zn 0.965 2.60 1.1 0.83", "149 Ga3 0.970 2.88 0.7 1.42", "150 In2GaZn 0.976 2.28 0.6 1.15", "151 GaZn2 0.969 2.65 0.2 0.70", "152 InGa2 0.974 2.24 0.3 1.12", "153 In3Zn 1.020 1.54 0.5 0.32", "154 In2Ga 0.973 2.33 0.3 1.06", "155 InGa2Zn 0.977 2.11 0.7 0.55", "156 In3Zn 0.968 2.24 1.3 0.14", "157 Ga2Zn 0.974 2.37 0.4 0.71", "158 GaZn2 0.970 2.56 0.2 0.88", "159 In2Zn 0.977 2.38 1.6 0.61", "160 In2Ga 0.981 2.42 0.5 0.98", "161 Ga2Zn 0.991 1.88 0.6 0.54", "162 InGaZn2 1.022 1.61 0.7 1.02", "163 InGa2 0.976 2.51 0.5 1.56", "164 InGaZn2 0.996 1.70 0.3 0.99", "165 GaZn2 0.969 2.60 1.6 0.85", "166 In2Zn2 0.971 2.40 0.7 1.04", "167 InGaZn 0.970 2.40 0.5 0.96"], "mean_eV": 0.81, "standard_deviation_eV": 0.34, "mean_by_metals_eV": {"In2Zn": "0.63 at 6 sites", "GaZn2": "0.65 at 7 sites", "In3Zn": "0.67 at 6 sites", "InGaZn": "0.72 at 10 sites", "In2Zn2": "0.74 at 7 sites", "In2Ga": "0.75 at 11 sites", "Ga2Zn": "0.76 at 6 sites", "In2GaZn": "0.80 at 6 sites", "InGa2": "0.91 at 13 sites", "InGaZn2": "1.03 at 11 sites"}}, "cell's_gap_eV": {"r²SCAN": 1.4, "HSE06": 2.57, "DD-PBE0": 3.68, "HISS": 3.44, "HSE06, relaxed": 2.65}, "lowest_at_charge_+1": [{"site": "O 137 (Ga2Zn)", "its_metals_in_the_perfect_film_(and_how_many_O_each_has)": "Ga at 1.86 Å (4 O), Zn at 1.86 Å (4 O), Ga at 1.90 Å (4 O)", "hydrogen_is": "a hydroxyl", "hydrogen": [{"nearest_O_Å": 0.975, "next_O_Å": 2.05, "between_those_O_Å": 2.96, "nearest_O's_metals": "Ga at 1.88 Å (4 O), Zn at 2.00 Å (4 O)", "Bader_charge_e": 0.6}], "H's_wavenumbers_cm⁻¹": [3570, 1068, 669], "film's_change": {"furthest_move": "Ga by 0.69 Å", "move_over_0.5_Å": "1 Ga, 3 O and 1 Zn", "bonds_broken": "1 In–O and 1 Ga–O", "bonds_made": "1 Ga–O and 1 Zn–O"}, "atoms_within_3.5_Å_xyz": "H 0.00 0.00 0.00; O -0.61 -0.19 -0.73; O 1.11 -0.50 1.65; Ga -0.84 -2.05 -0.58; Zn -0.02 0.93 -2.29; O 0.00 2.41 1.35; Ga 0.82 1.18 2.38; O 1.93 0.14 -2.02; O 0.96 -2.66 -0.52; O -1.11 -2.37 1.24; Ga 0.35 -2.03 2.30; Ga 1.84 -1.75 -1.91; O -2.29 1.91 -1.66", "formation_energy_eV": {"r²SCAN": -1.06, "HSE06": -0.84, "DD-PBE0": -0.37, "HISS": -0.5, "HSE06, relaxed": -0.81}}, {"site": "O 89 (InGa)", "its_metals_in_the_perfect_film_(and_how_many_O_each_has)": "Ga at 1.80 Å (4 O), In at 2.00 Å (5 O)", "hydrogen_is": "a hydroxyl", "hydrogen": [{"nearest_O_Å": 0.968, "next_O_Å": 2.28, "between_those_O_Å": 2.64, "nearest_O's_metals": "Ga at 1.90 Å (4 O), In at 2.09 Å (5 O)", "Bader_charge_e": 0.6}], "H's_wavenumbers_cm⁻¹": [3708, 991, 589], "film's_change": {"furthest_move": "O by 0.56 Å", "move_over_0.5_Å": "1 O"}, "atoms_within_3.5_Å_xyz": "H 0.00 0.00 0.00; O 0.35 0.80 -0.41; O 0.27 0.50 2.21; Ga 0.91 1.86 1.06; In 1.24 0.40 -2.26; O -0.04 -1.26 -2.48; O -0.18 -2.39 1.49; Zn -0.95 -2.67 -0.41; O -2.32 -1.47 -0.89; Ga -1.50 1.34 2.24; Ga -1.76 -0.65 -2.41; O -2.89 0.85 1.17; O -0.65 2.81 1.48", "formation_energy_eV": {"r²SCAN": -1.03, "HSE06": -0.85, "DD-PBE0": -0.42, "HISS": -0.6, "HSE06, relaxed": -0.82}}, {"site": "O 156 (In3Zn)", "its_metals_in_the_perfect_film_(and_how_many_O_each_has)": "Zn at 1.98 Å (4 O), In at 2.15 Å (6 O), In at 2.40 Å (6 O), In at 2.40 Å (5 O)", "hydrogen_is": "a hydroxyl", "hydrogen": [{"nearest_O_Å": 0.968, "next_O_Å": 2.24, "between_those_O_Å": 2.76, "nearest_O's_metals": "Zn at 2.06 Å (4 O), In at 2.16 Å (6 O), In at 2.57 Å (6 O)", "Bader_charge_e": 0.57}], "H's_wavenumbers_cm⁻¹": [3713, 794, 718], "film's_change": {"furthest_move": "Zn by 1.26 Å", "move_over_0.5_Å": "1 Zn and 2 O", "bonds_broken": "1 In–O and 1 Zn–O", "bonds_made": "1 Zn–O"}, "atoms_within_3.5_Å_xyz": "H 0.00 0.00 0.00; O 0.60 0.46 0.60; O -0.77 -1.92 0.84; Zn 2.23 -0.78 0.47; In 0.83 2.51 -0.08; O 1.85 -1.26 -1.46; In -0.55 -0.77 2.55; O -0.77 -0.05 -2.64; Ga -2.18 -1.91 -0.33; O -1.24 2.64 0.39; O 1.58 -1.53 2.21; O -3.16 -0.45 -0.91; In 0.18 -1.92 -2.76; O 2.85 1.83 -0.55; O -2.48 0.04 2.44", "formation_energy_eV": {"r²SCAN": -0.92, "HSE06": -0.81, "DD-PBE0": -0.41, "HISS": -0.7, "HSE06, relaxed": -0.77}, "notes": ["This site was converged because another search of the cell had found it low."]}], "lowest_H⁻_at_charge_−1,_from_184_starts": [{"hydrogen_is": "H on metal", "hydrogen": [{"nearest_O_Å": 2.639, "its_metals": "In at 1.84 Å (5 O), In at 2.22 Å (5 O)", "Bader_charge_e": -0.46}], "H's_wavenumbers_cm⁻¹": [1412, 757, 591], "film's_change": {"furthest_move": "O by 0.31 Å"}, "atoms_within_3.5_Å_xyz": "H 0.00 0.00 0.00; In 1.10 1.14 -0.94; In -2.07 0.36 -0.73; O -2.22 -1.36 0.41; O -1.02 2.00 -1.55; O 0.89 2.76 0.39; O 2.91 -0.01 -0.59; O 0.77 0.01 -2.89; O -2.34 1.63 1.02; In -0.98 -2.21 1.85; O 0.37 -2.69 -1.50; Zn -1.04 2.95 0.27; O 1.09 -2.70 1.53; Zn -1.62 -2.71 -1.17; O -2.14 -1.08 -2.37", "formation_energy_eV": {"r²SCAN": 0.68, "HSE06": 0.55, "DD-PBE0": 0.1, "HISS": 0.27, "HSE06, relaxed": 0.51}}, {"hydrogen_is": "H on metal", "hydrogen": [{"nearest_O_Å": 2.596, "its_metals": "In at 1.93 Å (5 O), In at 2.04 Å (5 O)", "Bader_charge_e": -0.46}], "H's_wavenumbers_cm⁻¹": [1165, 965, 678], "film's_change": {"furthest_move": "In by 0.41 Å"}, "atoms_within_3.5_Å_xyz": "H 0.00 0.00 0.00; In -0.92 -1.70 -0.06; In 0.04 0.51 1.98; O -1.58 -0.78 1.90; O 1.09 -2.52 -0.42; O 1.59 -1.05 2.09; O 0.28 2.49 1.34; O -2.30 -1.00 -1.55; O -2.51 1.93 -0.98; O 0.75 2.90 -1.52", "formation_energy_eV": {"r²SCAN": 0.71, "HSE06": 0.56, "DD-PBE0": 0.1, "HISS": 0.25, "HSE06, relaxed": 0.52}}], "level_(+1/−1)_with_H⁻_alone_at_−1,_from_the_conduction_edge_eV": {"r²SCAN": 0.87, "HSE06": 0.7, "DD-PBE0": 0.26, "HISS": 0.48, "HSE06, relaxed": 0.66}, "methods_agree_on_its_sign": true, "lowest_hydroxyls_beside_two_trapped_electrons_at_charge_−1,_from_372_starts": [{"hydrogen_is": "a hydroxyl", "hydrogen": [{"nearest_O_Å": 0.97, "next_O_Å": 2.24, "between_those_O_Å": 2.81, "nearest_O's_metals": "In at 2.26 Å (6 O), In at 2.30 Å (6 O), In at 2.46 Å (6 O)", "Bader_charge_e": 0.55}], "trapped_electrons": {"of_the_highest_filled_level": "In with 4 O has 20% (and gains 0.63 e), In with 4 O has 15% (and gains 0.53 e)", "closest_of_those_metals": "In–In at 2.92 Å, against 3.86 in the perfect film"}, "H's_wavenumbers_cm⁻¹": [3660, 945, 597], "film's_change": {"furthest_move": "O by 3.57 Å", "move_over_0.5_Å": "3 O, 1 Ga and 2 In", "bonds_broken": "2 In–O and 1 Ga–O", "bonds_made": "4 In–O and 2 Ga–O"}, "atoms_within_3.5_Å_xyz": "H 0.00 0.00 0.00; O 0.14 -0.74 -0.61; O 0.89 1.97 -0.60; O -2.23 0.99 -0.10; In 1.27 0.56 -2.08; In -0.59 -2.56 0.59; Zn -0.99 2.35 -0.89; In -1.98 -0.33 -1.81; In 0.47 -0.01 2.89; In 1.69 2.12 1.31; O -0.85 1.27 -2.65; O -0.97 -1.56 2.51; O -2.20 -2.07 -0.72", "formation_energy_eV": {"r²SCAN": -0.11, "HSE06": -0.23, "DD-PBE0": -0.63, "HISS": -0.28, "HSE06, relaxed": -0.27}, "notes": ["It came from the search at a single site, whose runs are in that one's record.", "The film doesn't go back once this form is undone, but in r²SCAN stays 1.41 eV over where it began, which could hide a gain of its own."]}, {"hydrogen_is": "a hydroxyl", "hydrogen": [{"nearest_O_Å": 0.972, "next_O_Å": 2.29, "between_those_O_Å": 3.22, "nearest_O's_metals": "Ga at 1.88 Å (4 O), In at 2.27 Å (4 O)", "Bader_charge_e": 0.6}], "trapped_electrons": {"of_the_highest_filled_level": "In with 4 O has 20% (and gains 0.51 e), In with 4 O has 20% (and gains 0.57 e)", "closest_of_those_metals": "In–In at 2.83 Å, against 3.60 in the perfect film"}, "H's_wavenumbers_cm⁻¹": [3632, 904, 548], "film's_change": {"furthest_move": "O by 1.10 Å", "move_over_0.5_Å": "3 O and 1 In", "bonds_broken": "2 In–O", "bonds_made": "1 Ga–O"}, "atoms_within_3.5_Å_xyz": "H 0.00 0.00 0.00; O 0.54 -0.53 -0.61; O -1.80 0.80 1.16; O 0.69 2.28 0.39; Ga 0.51 -2.37 -0.25; Zn -1.23 2.34 0.12; Zn 1.84 1.35 1.67; In 2.45 0.27 -1.56; O 1.12 -2.52 1.48; O -1.25 -2.93 -0.08; O 0.69 0.67 3.07; O 3.22 0.49 0.61; O -2.09 2.06 -1.66; Zn -1.14 1.40 2.88", "formation_energy_eV": {"r²SCAN": 0.02, "HSE06": -0.14, "DD-PBE0": -0.53, "HISS": -0.23, "HSE06, relaxed": -0.18}}, {"hydrogen_is": "a hydroxyl", "hydrogen": [{"nearest_O_Å": 0.983, "next_O_Å": 1.85, "between_those_O_Å": 2.81, "nearest_O's_metals": "In at 2.22 Å (5 O), In at 2.27 Å (6 O), In at 2.58 Å (6 O)", "Bader_charge_e": 0.59}], "trapped_electrons": {"of_the_highest_filled_level": "In with 3 O has 25% (and gains 0.79 e), In with 5 O has 13% (and gains 0.33 e)", "closest_of_those_metals": "In–In at 2.80 Å, against 3.75 in the perfect film"}, "H's_wavenumbers_cm⁻¹": [3377, 1106, 815], "film's_change": {"furthest_move": "O by 2.92 Å", "move_over_0.5_Å": "2 O, 1 Zn and 1 In", "bonds_broken": "2 In–O and 1 Zn–O", "bonds_made": "1 In–O"}, "atoms_within_3.5_Å_xyz": "H 0.00 0.00 0.00; O -0.32 0.77 0.52; O 0.09 -1.50 -1.08; In 0.85 2.35 -0.51; In -1.23 -1.05 2.11; O 0.82 -1.73 1.90; Zn -1.95 -1.68 -0.82; In -2.37 1.31 -0.31; Ga 0.94 -0.66 -2.48; O 0.49 1.16 -2.42; O 2.60 1.05 -0.24; Ga 0.66 -2.72 0.29; O -2.72 -0.42 0.78; O -1.28 -2.75 0.75; O -2.44 -0.02 -2.03; O -1.30 3.04 -1.14", "formation_energy_eV": {"r²SCAN": 0.22, "HSE06": 0.06, "DD-PBE0": -0.34, "HISS": -0.06, "HSE06, relaxed": -0.03}, "notes": ["The film doesn't go back once this form is undone, but in r²SCAN stays 1.73 eV over where it began, which could hide a gain of its own."]}, {"hydrogen_is": "a hydroxyl", "hydrogen": [{"nearest_O_Å": 0.981, "next_O_Å": 1.84, "between_those_O_Å": 2.81, "nearest_O's_metals": "In at 2.15 Å (5 O), In at 2.21 Å (6 O)", "Bader_charge_e": 0.6}], "trapped_electrons": {"of_the_highest_filled_level": "In with 3 O has 14% (and gains 0.69 e), Ga with 3 O has 12% (and gains 0.51 e)", "closest_of_those_metals": "In–Ga at 2.61 Å, against 3.35 in the perfect film"}, "H's_wavenumbers_cm⁻¹": [3392, 1012, 756], "film's_change": {"furthest_move": "O by 2.45 Å", "move_over_0.5_Å": "3 O, 2 In and 1 Ga", "bonds_broken": "2 In–O and 1 Ga–O", "bonds_made": "1 In–O and 1 Ga–O"}, "atoms_within_3.5_Å_xyz": "H 0.00 0.00 0.00; O 0.00 -0.75 0.63; O 0.24 1.60 -0.89; In -0.75 0.04 2.49; O -0.37 1.99 1.87; In -1.28 -2.53 0.37; In 1.29 2.46 0.72; In 0.73 0.76 -2.68; Zn -1.54 2.34 -1.13; O -2.88 1.04 -0.56; O 2.95 1.11 0.43; O 2.40 -0.45 -2.20; O -2.62 -1.81 -1.13; O -1.97 -1.61 2.30", "formation_energy_eV": {"r²SCAN": 0.34, "HSE06": 0.18, "DD-PBE0": -0.2, "HISS": 0.16, "HSE06, relaxed": 0.13}, "notes": ["The film doesn't go back once this form is undone, but in r²SCAN stays 0.81 eV over where it began, which could hide a gain of its own."]}], "that_level_with_the_lower_of_H⁻_and_a_hydroxyl_beside_two_trapped_electrons_eV": {"r²SCAN": 0.48, "HSE06": 0.31, "DD-PBE0": -0.1, "HISS": 0.21, "HSE06, relaxed": 0.27}, "methods_agree_on_that_one's_sign": false, "notes": ["The defect was undone at 53 minima of charge +1, and the film gained under 0.05 eV at each, in r²SCAN."], "run_times": ["rough r²SCAN relaxations of a search, in our DFT code, 176 runs (168 to 169 atoms): 116 to 4,391 s each on 4 vCPUs (AMD EPYC, Intel Xeon).", "r²SCAN single points at the search's sites, with the search for lower states, in our DFT code, 4 runs (169 atoms): 85 to 120 s each on one H200.", "r²SCAN single points at the search's sites, with the search for lower states, in our DFT code (169 atoms): 19 s on one H100.", "rough r²SCAN relaxations of a search, in our DFT code, 2 runs (168 to 169 atoms): 51 to 55 s each on 8 vCPUs (AMD EPYC, Intel Xeon).", "r²SCAN relaxation and single point, in our DFT code, 9 runs (169 atoms): 13 to 26 s each on one H200.", "single points in HSE06, DD-PBE0, HISS, with the search for lower states, in our DFT code, 18 runs (168 to 169 atoms): 38 to 63 s each on one H200.", "HSE06 relaxation and single point, in our DFT code, 10 runs (168 to 169 atoms): 20 to 35 s each on one H200.", "r²SCAN relaxation and single point, in our DFT code, 6 runs (168 to 169 atoms): 172 to 688 s each on 8 vCPUs (AMD EPYC, Intel Xeon).", "single points in r²SCAN, HSE06, DD-PBE0, HISS, with the search for lower states, in our DFT code (168 atoms): 166 s on one H200.", "single points in HSE06, with the search for lower states, in our DFT code (168 atoms): 36 s on one H200.", "the whole cell's rough r²SCAN force constants, by finite differences, in our DFT code, 15 runs (169 atoms): 121 to 168 s each on one H200.", "r²SCAN saddle search and single point, in our DFT code, 8 runs (169 atoms): 13 to 23 s each on one H200.", "HSE06 saddle search and single point, in our DFT code, 8 runs (169 atoms): 32 to 44 s each on one H200.", "the molecule H₂ in each method, in our DFT code (2 atoms): 53 s on one H200.", "r²SCAN saddle search and single point, in our DFT code, 7 runs (169 atoms): 190 to 301 s each on 8 vCPUs (AMD EPYC, Intel Xeon).", "single points in HSE06, DD-PBE0, HISS, with the search for lower states, in our DFT code, 13 runs (168 to 169 atoms): 41 to 61 s each on one H100.", "HSE06 saddle search and single point, in our DFT code, 7 runs (169 atoms): 32 to 54 s each on one H100.", "the whole cell's rough r²SCAN force constants, by finite differences, in our DFT code, 8 runs (169 atoms): 146 to 204 s each on one H100.", "r²SCAN relaxation and single point, in our DFT code, 3 runs (168 to 169 atoms): 17 to 19 s each on one H100.", "HSE06 relaxation and single point, in our DFT code, 5 runs (169 atoms): 27 to 36 s each on one H100.", "r²SCAN force constants by finite differences, in our DFT code, 9 runs (169 atoms): 12 to 20 s each on one H200.", "r²SCAN force constants by finite differences, in our DFT code (169 atoms): 26 s on one H100.", "r²SCAN force constants by finite differences, in our DFT code, 3 runs (169 atoms): 372 to 1,290 s each on 8 vCPUs (AMD EPYC, Intel Xeon)."]}